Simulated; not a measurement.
{"formula": "TmPtSb", "space_group": "F-43m", "property": "refractive index and optical absorption", "method": {"name": "r²SCAN by independent particles, moved to HSE06's gap, without excitons, local fields, phonons or spin–orbit coupling", "program": "our DFT code", "known_error": "In our test on PbTe, whose gap spin–orbit coupling nearly closes, this method falsely made it a solar cell of 28% efficiency."}, "notes": ["The remaining notes are on the crystal's structure and ground state.", "Tm is calculated as trivalent, with its 4f electrons held in the core, so their moment and levels are left out. Its PAW file is pslibrary's, regenerated with an added f projector that was set by agreement with VASP.", "The ground state's band edges weren't searched for again with spin–orbit coupling, so its gap with that may be too wide. The ground state's two gaps alone don't show whether spin–orbit coupling has inverted the bands.", "With spin–orbit coupling a gap in r²SCAN is usually too narrow, unless the bands are inverted, so it needn't be nearer the real one than the gap without.", "The ground state's values with spin–orbit coupling are our DFT code's without it, plus the changes that VASP finds in r²SCAN, since our DFT code can't add it with our PAW files that hold 4f electrons in the core."], "caution": "Some of these results are doubtful; see the notes after them.", "values": {"refractive_index_at_long_wavelengths": 4.06, "electronic_permittivity": 16.5, "refractive_index_at_589_nm": 4.66, "abbe_number": null, "onset_of_direct_absorption_at_1_per_μm_eV": 0.66, "onset_above_band_gap_eV": 0.05, "onset_of_direct_absorption_at_10_per_μm_eV": 1.47, "direct_absorption_at_589_nm_per_μm": 25, "efficiency_of_an_ideal_solar_cell_0.5_μm_thick_by_direct_absorption_percent": 18.7}, "structure": {"cell": {"a": 6.511}, "sites": [["Tm", "4a", 0, 0, 0], ["Pt", "4c", 0.25, 0.25, 0.25], ["Sb", "4b", 0.5, 0.5, 0.5]], "relaxed_in": "r²SCAN", "starting_structure": "a calculated one from the Materials Project"}, "ground_state": {"method": "r²SCAN", "program": "our DFT code", "energy_above_hull_meV_per_atom": 0, "magnetic_order_without_4f_moments": "none"}, "notes_on_the_results": {"notes": ["Spin–orbit coupling takes much of r²SCAN's gap, so this spectrum, which lacks it, may be far from the real one.", "Every transition is moved up by 0.32 eV, which makes the least direct gap 0.61 eV, as in HSE06. That is also its band gap.", "The transition across r²SCAN's least direct gap, at Γ, is allowed: its Kane energy 2|p|²/m is 8.42 eV, as a mean over polarisations. That is summed over the 3 transitions within about 0.03 eV of the lowest.", "Up to 8 eV, the mean ε₂, smoothed, has peaks of 22 at 3.2 eV, 17 at 4.9 eV and 13 at 6.8 eV.", "Light of 589 nm lies above the direct gap, so the index there is the real part of a complex one, which we haven't tested and which can change fast with the wavelength. The index rises by 0.0482 from 656 to 486 nm, for an Abbe number of 75.9, which doesn't count, since the crystal absorbs at or near those wavelengths.", "Sunlight (AM1.5G) offers 61.7 mA/cm² above the band gap of 0.61 eV, of which a film 500 nm thick on a mirror, with no reflection at its front, absorbs 59.3. With only the radiative loss of a perfect absorber with that gap, a film's efficiency would be 18.7%. That is as uncertain as the absorption near the edge.", "The shift exceeds the gap that it corrects, so the strength of the absorption near the edge is uncertain. The 4f electrons of Tm are held in the core, so every transition from or to them is missing, and the real crystal can absorb light below these onsets.", "Spin–orbit coupling, which is left out, may take much of so narrow a gap or invert it, which would make this spectrum's edge false.", "The onsets share the error of HSE06's gap. We have no test on a narrow gap among heavy atoms with 4f electrons in the core, and in our tests on 56 compounds of Tl, Pb or Bi, HSE06 without spin–orbit coupling missed the measured gap by 0.5 eV on average, and was usually too wide.", "The remaining notes are on the crystal's structure and ground state.", "Without spin–orbit coupling, a narrow gap in r²SCAN of a compound of Sb, Te, Hg or Tl can be too wide as well as too narrow."]}, "run_times": {"this_property": ["Our DFT code, HSE06 single point (3 atoms, 6×6×6 k-mesh): 10 s on 16 vCPUs (AMD EPYC).", "Our DFT code, HSE06 single point with band energies (3 atoms, 6×6×6 k-mesh, bands at 2 k-points): 23 s on 16 vCPUs (AMD EPYC).", "Our DFT code, r²SCAN single point with independent-particle optics, 2 runs (3 atoms, 8×8×8 k-mesh): 6 s (1 k-point for the optics, 15 empty bands) and 13 s (24 empty bands) on 4 vCPUs (AMD EPYC).", "Together these used 10 vCPU-minutes."]}}